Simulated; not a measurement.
{"formula": "FeMoO4F", "space_group": "P4/nmm", "property": "refractive index and optical absorption", "method": {"name": "r²SCAN+U by independent particles, moved to HSE06's gap, without excitons, local fields, phonons or spin–orbit coupling", "program": "dft", "known_error": "We have no test on magnets, and in our tests on 54 other crystals with direct gaps over 1.2 eV, it missed the refractive index measured below the gap by 3% on average."}, "notes": ["In a magnet one shift for all transitions is crude, and those within an ion's own shell, which colour many such crystals, are missing.", "The onsets share the error of HSE06's gap. In our tests on 44 magnetic insulators of 3d metals, HSE06 missed the measured gap, mostly an edge of absorption, by 0.7 eV on average, and was usually too wide.", "The remaining notes are on the crystal's structure and ground state.", "In our tests on oxides, the gap in r²SCAN with a U missed measured ones by 0.5 eV on average, and was about as often too wide as too narrow.", "r²SCAN+U can choose the wrong magnetic order, or give one to a crystal that really has none."], "caution": "Some of these results are doubtful; see the notes after them.", "structure": {"origin_choice": 2, "cell": {"a": 6.872, "c": 4.021}, "sites": [["Fe", "2c", 0.25, 0.25, 0.26], ["Mo", "2a", 0.75, 0.25, 0], ["O", "8i", 0.25, 0.5373, 0.2455], ["F", "2c", 0.25, 0.25, 0.7497]], "relaxed_in": "r²SCAN+U (U = 2.5 eV on Fe and 2.7 eV on Mo)", "starting_structure": "a calculated one from the Open Quantum Materials Database"}, "values": {"refractive_index_at_long_wavelengths": 2.05, "electronic_permittivity": 4.19, "refractive_index_at_589_nm": 2.13, "refractive_index_at_589_nm_by_polarisation": {"across c": 2.19, "along c": 1.99}, "birefringence_at_long_wavelengths": 0.172, "birefringence_at_589_nm": 0.209, "abbe_number": 18, "onset_of_direct_absorption_at_1_per_μm_eV": 3.68, "onset_above_band_gap_eV": 0.38, "onset_of_direct_absorption_at_10_per_μm_eV": 4.22, "direct_absorption_at_589_nm_per_μm": 0, "efficiency_of_an_ideal_solar_cell_0.5_μm_thick_by_direct_absorption_percent": 0.8}, "ground_state": {"method": "r²SCAN+U", "program": "dft", "energy_above_hull_meV_per_atom": 10, "magnetic_order": "antiferromagnetic"}, "notes_on_the_results": {"notes": ["Every transition is moved up by 0.92 eV, which makes the least direct gap 3.30 eV, as in HSE06. That is also its band gap.", "The transition across r²SCAN+U's least direct gap is forbidden or nearly so: its Kane energy 2|p|²/m is under 0.01 eV. The first transition at that point whose mean Kane energy is 1 eV or more lies 1.81 eV higher.", "Direct absorption that is under 1 per μm, but can still matter in a thick piece, begins at the least direct gap of 3.30 eV.", "Some polarisation reaches 1 per μm at 3.55 eV, and at 3.84 eV all of them do, a spread of 0.30 eV. By axis, it is first reached at 3.61 eV across c and 3.84 eV along c.", "Up to 10 eV, the mean ε₂, smoothed, has peaks of 4.8 at 4.6 eV, 3.4 at 5.2 eV, 6.0 at 6.3 eV and 4.5 at 8.8 eV.", "The order of its spins splits polarisations that the given structure makes alike, so the spread of the onsets is unsure, and the birefringence may owe something to that order."]}, "run_times": {"this_property": ["HSE06 single point with band energies (28 atoms, 3×3×3 k-mesh, bands at 5 k-points, spin-polarised): 86 s on 16 vCPUs (AMD EPYC).", "r²SCAN+U single point with independent-particle optics, 2 runs (28 atoms, 96 k-points, spin-polarised): 32 s (1 k-point for the optics, 80 empty bands) and 15 min (123 empty bands) on 16 vCPUs (AMD EPYC).", "Together these used 4.6 vCPU-hours."]}}